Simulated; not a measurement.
{"formula": "Ti4AlBi2", "space_group": "I4/mcm", "property": "plasma frequency and Fermi velocity", "method": {"name": "r²SCAN", "program": "The DFT code and BoltzTraP2 26.3.1", "known_error": "In our tests on 28 metals, its plasma frequencies missed the measured ones by 13% in the median and were mostly too high, most of all in the magnets Fe and FeSn, at 1.7 and 2.6 times the measured."}, "notes": ["BoltzTraP2 interpolated the bands from 1170 irreducible k-points. The sums over the Fermi surface are at 300 K, without spin–orbit coupling. The plasma frequency is Drude's, unscreened. All electrons are taken to have one mean free path λ, which isn't calculated. Correlations that make electrons heavier are left out.", "These are the figures of the magnetic order that is given, and can change much with that order.", "The remaining notes are on the crystal's structure and ground state.", "r²SCAN can give a metal moments that are too large, or that the real one lacks, and can choose the wrong order."], "structure": {"cell": {"a": 10.641, "c": 5.044}, "sites": [["Ti", "16k", 0.0867, 0.2072, 0], ["Al", "4a", 0, 0, 0.25], ["Bi", "8h", 0.141, 0.641, 0]], "relaxed_in": "r²SCAN", "starting_structure": "a calculated one, made by putting other elements into a structure from the Materials Project or the Crystallography Open Database and relaxing it with the learned potential PET-OMat"}, "values": {"plasma_frequency_eV": 1.86, "rms_fermi_velocity_1e5_m_per_s": 2.36, "resistivity_times_mean_free_path_1e-16_ohm_m2": 36.5, "lowest_plasma_frequency_eV": 1.5, "highest_plasma_frequency_eV": 2.42, "resistivity_times_mean_free_path_along_best_axis_1e-16_ohm_m2": 22.5, "resistivity_times_mean_free_path_along_worst_axis_1e-16_ohm_m2": 52.9, "spin_polarisation_of_current_percent": 19}, "ground_state": {"method": "r²SCAN", "program": "dft", "energy_above_hull_meV_per_atom": 0, "magnetic_order": "ferromagnetic"}, "notes_on_the_results": {"notes": ["The plasma frequency is 1.50 eV in the ab plane and 2.42 along c, with a root mean square of 1.86.", "The resistivity times λ is 52.9 × 10⁻¹⁶ Ω m² in the ab plane and 22.5 along c, with a harmonic mean of 36.5.", "The mean plasma frequency is 1.43 eV for the majority spin and 1.18 eV for the minority spin, which add in squares. In these sums the two spins have 0.20 and 0.28 states per eV and atom, with root-mean-square velocities of 2.81 and 1.97 × 10⁵ m/s. With one relaxation time, the current's spin polarisation is 19%, in favour of the majority spin."]}, "run_times": {"this_property": ["r²SCAN single point with band energies, 10 runs (14 atoms, 320 k-points, spin-polarised): from 23 s (bands at 42 k-points) to 64 s (bands at 585 k-points) on 16 vCPUs (AMD EPYC), summing to 7.9 min.", "BoltzTraP2, band interpolation and Boltzmann transport, 5 runs (14 atoms): from 4 s (19 bands, 110 irreducible k-points) to 17 s (20 bands, 1,170 irreducible k-points) on 4 vCPUs (AMD EPYC), summing to 43 s.", "Together these used 2.2 vCPU-hours."]}}